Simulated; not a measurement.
{"formula": "C15H11Br2MnN3", "space_group": "C2/c", "property": "relaxed structure and formation energy", "method": {"name": "r²SCAN+rVV10", "program": "dft", "known_error": "On molecular and organic crystals with hydrogen in our tests, none with a Hubbard U, it put 14 formation energies 0.1 eV per atom below their measured enthalpies, and made volumes 5% too small, on average. Its competing phases and elements may have used any of our builds. Put on one zero, their energies agreed within 0.13 meV per atom in nine of ten, but about one magnetic run in fifty ended in another state."}, "notes": ["DFT took every step of the relaxation. No distortion of lower symmetry was looked for, except any that an order of spins or orbitals brings, so the crystal may be unstable against one.", "The hull is built from a list of measured and predicted phases of these elements, in the same method. Most of those were relaxed by a learned potential and then loosely by DFT, which in a few left the potential's cell as it was.", "In our tests the cohesive energies of 22 transition metals missed by 0.4 eV per atom on average, and a compound carries its elements' errors in proportion.", "The formation energy leaves out zero-point energy, which matters with so much hydrogen.", "The cohesive energy is relative to free atoms, and not to free molecules.", "An organic compound can lie far above the hull and still keep, since its bonds change only over high barriers.", "The groups are judged by their atoms' distances, and leave out bonds to metals.", "A label such as C1 counts that element's sites, in the structure's order.", "Our list of phases has no other structure of this formula, so none was compared.", "Without a U, the gap in r²SCAN+rVV10 of a compound with moments on an open d shell can be several times too narrow.", "r²SCAN+rVV10 can choose the wrong magnetic order, or give one to a crystal that really has none."], "caution": "Some of these results are doubtful; see the notes after them.", "values": {"formation_energy_eV_per_atom": -0.116, "energy_above_hull_meV_per_atom": 187, "cohesive_energy_eV_per_atom": 5.18, "band_gap_eV": 1.32, "gap_is_direct": true, "least_direct_gap_eV": 1.32, "density_g_per_cm3": 2.08, "volume_Å3_per_atom": 11.2, "magnetic_order": "antiferromagnetic", "kind_of_order_is_decided_in_this_method": false, "net_moment_μB_per_formula_unit": 0.0, "covalent_groups_of_non_metals_per_formula_unit": {"C15H11N3": 1}, "dimensions_of_bonding": 0, "is_polar": false, "nearest_neighbours_Å": {"C–H": 1.08, "C–N": 1.33, "Mn–N": 2.18, "Mn–Br": 2.5}, "neighbours": {"Mn": "3 N (1 at 2.18 and 2 at 2.21 Å) and 2 Br at 2.50 Å", "C1, C3, C6, C7 and C8": "1 H at 1.08 to 1.09 Å and 2 C at 1.39 Å (C–C–C 118 to 120°)", "C2 and C4": "1 N at 1.34 to 1.35 Å and 2 C at 1.39 to 1.48 Å", "C5": "1 H at 1.09 Å, 1 N at 1.33 Å and 1 C at 1.39 Å (N–C–C 123°)", "N1 and N2": "2 C at 1.33 to 1.35 Å (119 to 121° apart) and 1 Mn at 2.18 to 2.21 Å", "H1, H2, H3, H4, H5 and H6": "1 C at 1.08 to 1.09 Å", "Br": "1 Mn at 2.50 Å"}, "lowest_mixture_of_other_formulas": [{"formula": "C", "share_of_atoms": 0.453}, {"formula": "Mn(NH3)2Br2", "space_group": "C2/m", "share_of_atoms": 0.344, "formation_energy_eV_per_atom": -0.691, "structure_is_by_analogy": true}, {"formula": "NH3", "space_group": "P2_13", "share_of_atoms": 0.125, "formation_energy_eV_per_atom": -0.365, "structure_is_from": "the Materials Project"}, {"formula": "CH4", "space_group": "I-43m", "share_of_atoms": 0.078, "formation_energy_eV_per_atom": -0.258, "structure_is_from": "the Materials Project"}], "energy_above_that_mixture_meV_per_atom": 187}, "structure": {"cell": {"a": 16.834, "b": 9.374, "c": 11.434, "beta": 127.38}, "sites": [["Mn", "4e", 0, 0.2458, 0.25], ["C", "4e", 0, 0.72, 0.25], ["C", "8f", 0.0496, 0.0574, 0.7105], ["C", "8f", 0.0499, 0.206, 0.707], ["C", "8f", 0.1019, 0.0348, 0.1724], ["C", "8f", 0.1362, 0.2672, 0.149], ["C", "8f", 0.1575, 0.0181, 0.6289], ["C", "8f", 0.1938, 0.2226, 0.1062], ["C", "8f", 0.2048, 0.0775, 0.0966], ["N", "4e", 0, 0.0131, 0.25], ["N", "8f", 0.0919, 0.176, 0.1819], ["H", "4e", 0, 0.6045, 0.25], ["H", "8f", 0.087, 0.2633, 0.6703], ["H", "8f", 0.124, 0.3798, 0.1551], ["H", "8f", 0.1633, 0.1317, 0.6182], ["H", "8f", 0.2275, 0.3019, 0.08], ["H", "8f", 0.2493, 0.0369, 0.0642], ["Br", "8f", 0.1251, 0.3901, 0.4733]], "relaxed_in": "r²SCAN+rVV10", "before_relaxation": {"source": "a measured one from the Crystallography Open Database", "space_group": "C2/c", "cell": {"a": 17.119, "b": 9.439, "c": 11.612, "beta": 126.44}, "sites": [["Mn", "4e", 0, 0.2494, 0.25], ["C", "4e", 0, 0.7255, 0.25], ["C", "8f", 0.0493, 0.0555, 0.7101], ["C", "8f", 0.0487, 0.2012, 0.7068], ["C", "8f", 0.1012, 0.0361, 0.1717], ["C", "8f", 0.1351, 0.2655, 0.1459], ["C", "8f", 0.1554, 0.016, 0.6285], ["C", "8f", 0.1915, 0.2203, 0.1038], ["C", "8f", 0.201, 0.076, 0.0957], ["N", "4e", 0, 0.0159, 0.25], ["N", "8f", 0.0906, 0.1761, 0.1805], ["H", "4e", 0, 0.623, 0.25], ["H", "8f", 0.077, 0.256, 0.673], ["H", "8f", 0.127, 0.364, 0.153], ["H", "8f", 0.158, 0.108, 0.623], ["H", "8f", 0.233, 0.292, 0.092], ["H", "8f", 0.24, 0.044, 0.066], ["Br", "8f", 0.1225, 0.3896, 0.4681]]}}, "measured": ["Measured at 298 K: a = 17.119 Å, b = 9.439 Å, c = 11.612 Å and β = 126.44° (Inorganic Chemistry, 2004; COD 4311709). The relaxed volume is 5.0% smaller. In the measured cell, the relaxed fractional coordinates put every atom but H within 0.07 Å of its measured place, and every H within 0.26 Å. A measured place of H is often rough, above all where it was found with X-rays, which hardly see H and put it too near the atom that it is bonded to."], "notes_on_the_results": {"notes": ["The lowest orders that were compared lie within 1 meV per magnetic atom of each other, so in this method the crystal would order only below about 10 K, if at all, unless other pairs of spins couple more strongly.", "Its volume ends 5% smaller than in the measured structure from which it began. The calculation leaves out thermal and zero-point expansion.", "The strongest bonds, judged by their lengths, form separate MnC₁₅N₃H₁₁Br₂ groups, and the shortest contact between those is H–H at 2.44 Å. Between atoms other than H it is C–C at 3.35 Å.", "Started from a learned potential's guess instead, DFT ends with 38 of the 64 atoms over 0.15 Å from the places that are given, by up to 0.32 Å for H, in a cell that is strained by up to 2%, and with other spins. That is 1073 meV higher for all 64 atoms together, or 17 meV per atom.", "The formation energy is relative to antiferromagnetic δ-Mn (lower in r²SCAN+rVV10 than its usual form), graphite, N₂ molecules, H₂ molecules and solid Br₂.", "The magnetic order is undecided, since the lowest states are too close to rank with confidence.", "The gap depends on the order: in r²SCAN+rVV10 and on the same k-points, another state, with a net moment of 5.0 μB per formula unit, has a gap that is 0.09 eV narrower.", "The band gap is direct, at the zone-boundary point k = (1, 0, 0). Here k is in the reciprocal axes of the conventional cell."]}, "run_times": {"relaxation_and_ground_state": ["The learned potential PET-OMat, first guess at the structure, which DFT may not use (64 atoms): 29 s on 4 vCPUs (AMD EPYC).", "r²SCAN+rVV10 single point, 27 runs: from 9 s (64 atoms, 18 k-points, spin-polarised, light settings) to 73 s (128 atoms, 18 k-points, spin-polarised, light settings) on 16 vCPUs, summing to 13 min.", "r²SCAN+rVV10 relaxation, 9 runs (spin-polarised): from 22 s (64 atoms, 3×3×3 k-mesh, 2 steps) to 2.6 min (64 atoms, 60 k-points, 2 steps) on 16 vCPUs, summing to 12 min.", "r²SCAN+rVV10 single point with band energies, 3 runs (64 atoms, 60 k-points, spin-polarised): from 67 s (bands at 22 k-points) to 1.9 min (bands at 37 k-points) on 16 vCPUs (AMD EPYC), summing to 4.8 min.", "Together these used 7.9 vCPU-hours."]}}